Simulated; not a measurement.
{"formula": "V6Mo5Ir", "space_group": "Immm", "property": "Bader charges", "method": {"name": "r²SCAN, with Bader's analysis of the density", "program": "our DFT code", "known_error": "In our tests on over 100 crystals, our DFT code's and VASP's mean charges of an element differed by 0.01 e in the median, and by about 0.3 e at most, in perchlorates, where our DFT code's match a calculation with all the electrons."}, "notes": ["Sites are numbered by element in the order of the structure's list, and are given only where an element's atoms differ by 0.05 e or more.", "A Bader charge is not an oxidation state: in a salt it's usually smaller, and in an alloy it also counts how the atoms share the space.", "Our own script averages the atoms' charges, and gives any maximum of the density on a bond between two like atoms of a non-metal or metalloid to those atoms.", "Electrons between the atoms, as in an electride, count as an atom's unless the density has a maximum there.", "The values leave out spin–orbit coupling."], "values": {"mean_charges_e": {"V": 0.77, "Mo": -0.54, "Ir": -1.94}, "charges_of_unlike_sites_e": {"V1": 0.82, "V2": 0.75, "Mo1": -0.49, "Mo2": -0.64, "Mo3": -0.47}, "mean_basin_volumes_Å3": {"V": 10.3, "Mo": 17.3, "Ir": 21.4}}, "structure": {"cell": {"a": 4.312, "b": 6.086, "c": 12.935}, "sites": [["V", "4g", 0, 0.247, 0], ["V", "8l", 0, 0.2513, 0.3329], ["Mo", "2b", 0, 0.5, 0.5], ["Mo", "4i", 0, 0, 0.1671], ["Mo", "4j", 0.5, 0, 0.3359], ["Ir", "2c", 0.5, 0.5, 0]], "relaxed_in": "r²SCAN", "starting_structure": "a calculated one from the Alexandria database"}, "ground_state": {"method": "r²SCAN", "program": "our DFT code", "energy_above_hull_meV_per_atom": 7, "magnetic_order": "none"}, "run_times": {"this_property": ["Our DFT code, r²SCAN single point with Bader charges (12 atoms, 540 k-points): 12 s on 16 vCPUs (AMD EPYC)."]}}